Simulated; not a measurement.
{"what": "The passage of one NH₃ molecule from the gas through monolayer h-BN with a ten-atom hole (two fused rings) whose 8 rim atoms each carry one H.", "series": ["Gases through monolayer h-BN with a ten-atom hole (two fused rings) whose 8 rim atoms each carry one H (the gas changes)", "NH₃ through openings in monolayer h-BN (the opening changes)", "NH₃ through sheets with a ten-atom hole (two fused rings) whose 8 rim atoms each carry one H (the sheet changes)"], "method": "Plane-wave PAW DFT in VASP 6.6.1, with Gaussian smearing of 0.01 eV, and a correction of the energy for the cell's dipole. Structures, and every value that names no other method, are from r²SCAN+rVV10 on Γ alone, at its own lattice constant. Structures, paths and vibrations are on quicker settings (450 eV, coarser grids and softer datasets), and the values under energies are single points at 500 eV. At each minimum and top the next lower total moment was tried too. So was the next higher, if the free guest and the empty sheet have that much, if moments were opposed, or if the gap for turning a spin was under 1.2 eV. Where a low-lying state had two or more unpaired electrons on separate atoms, one start with those opposed was tried as well. The values of HSE06+D3(BJ), rev-vdW-DF2, RPBE+D3(0) are single points at those structures, from r²SCAN+rVV10's lowest spin state and any of another total within 0.4 eV, and not their own minima or saddles. D3 is added by the library dftd3, with no three-body term. The periodic cell is neutral, with one guest, and the sheet free-standing, with no substrate or field. Spin is collinear, with no spin–orbit coupling. Energies are static, with no zero-point or thermal terms, except where they say so.", "search": "The learned potential PET-MAD-S 1.6 proposed the structures. It relaxed the gas from 36 random places and turns within the sheet, each at a fixed height and within 3.3 Å of the defect's middle, and from ten above it. From 2 of the lowest of those in which the gas and the sheet stayed whole, it pulled the gas out to both sides, which gave 2 whole ways through. r²SCAN+rVV10 followed the lowest 2 unlike ones from end to end, by our own optimiser: each image was relaxed across the path, with a spring to its proposed place, and the saddles of any highest humps were then converged with no spring. A saddle's order was tested only in the gas's own vibrations. Minima were relaxed in r²SCAN+rVV10 with every atom free and the cell fixed. No way was tried on which the gas comes out in pieces or changes atoms with the sheet, and reactions weren't searched for, so a lower route or minimum may exist.", "lab_check": "This kind missed four of its five marks against measurements, in r²SCAN+rVV10, one of them only for want of two rates. The barriers out of bilayer silica's cage for Ar, Kr and Xe are 1% under, 11% over and 22% over those that we infer from release temperatures on Ru (Zhong et al., Adv. Funct. Mater. 29, 1806583), so their rise from Ar to Xe is 57% too steep. Ten wells on graphene are 19% deeper in all than values scaled from graphite's, and neon's twice as deep. Three wells' heights are within 4%. Of twelve measured limits on rates through perfect sheets, ten are met, and for two we have no rate. We found no measured barrier for a known vacancy, boundary or hole, so those are unchecked.", "known_errors": "The search can miss a lower path or minimum. Eight random cases were searched again, harder and from another seed: seven gave the same within 2 meV, and one a top 16% higher. In cells 1.8 times as large, three cases on graphene and h-BN had tops and wells within 7%. The other functionals are at the main one's lattice constant, so part of their spread is strain. In graphene and h-BN, RPBE gains about 0.8 eV for each Å by which the sheet's bonds lengthen in all, which can be most of a low barrier, and rev-vdW-DF2 a third of that. On the chalcogenides that turns the relaxations' noise into up to 0.01 eV, or all of helium's well. ", "definitions": "Energies count from the free, relaxed gas and the empty sheet, unless they say otherwise. The path runs from above the sheet to below it. A height is that of the gas's centre of mass over the sheet's middle plane, as that lies about the opening. A well is a minimum in which the gas is whole, and none of its atoms lies within 1.2 times their covalent radii's sum of one of the sheet's. A minimum that fails that test counts as bonded, but for a noble gas's. The energy that is simply called the well's is that of the lowest before the path's first hump, or where the faces are alike or, as here, a flat sheet buckles by under 0.3 Å, of any deeper one after its last, whose mirror image would come first. One within the opening is any between the first and last humps, and can lie outside the sheet. The contacts are the shortest, and the tightest for the atoms' covalent radii, and needn't be whole shells. An element's widening is the mean move, away from the gas and within the sheet's plane, of its atom that is nearest to the gas and any up to 0.3 Å further. A tilt is the angle of the line from its N to the mean of its H from the upward normal.", "doubts": ["Some of these results are doubtful; see the notes after them."], "empty_sheet": {"cell": "B43N43H8", "lattice_constant_A": 2.498, "faces_are_alike": false, "widest_straight_channel_radius_to_the_nuclei_A": 2.17, "buckling_A": 0.24, "cell_moment_muB": 0, "gap_between_the_cells_levels_at_Γ_eV": {"r²SCAN+rVV10": 4.91, "HSE06+D3(BJ)": 5.62}, "about": "This is the lowest form that was found from starts near the plain cut. One whose atoms have hopped to other sites could be lower.", "largest_move_as_the_opening_relaxed_A": 0.45}, "free_gas": {"bonds_A": ["N–H 1.015", "N–H 1.015", "N–H 1.015"], "moment_muB": 0}, "outcome": "In r²SCAN+rVV10 the top lies under the free gas, so it's a barrier only to a molecule that has settled in a well.", "energies": {"top_over_the_free_gas_eV": {"r²SCAN+rVV10": -0.06, "HSE06+D3(BJ)": 0.051, "rev-vdW-DF2": -0.075, "RPBE+D3(0)": -0.22}, "well_over_the_free_gas_eV": {"r²SCAN+rVV10": -0.33, "HSE06+D3(BJ)": -0.29, "rev-vdW-DF2": -0.33, "RPBE+D3(0)": -0.38}, "top_over_the_well_eV": {"r²SCAN+rVV10": 0.272, "HSE06+D3(BJ)": 0.337, "rev-vdW-DF2": 0.254, "RPBE+D3(0)": 0.155}}, "agreement": {"top_over_the_free_gas": "The 4 functionals span 0.27 eV (452% of r²SCAN+rVV10's value), and differ in sign.", "well_over_the_free_gas": "The 4 functionals span 0.090 eV (27% of r²SCAN+rVV10's value), and agree on the sign.", "note": "At the top the sheet's bonds are 0.34 Å longer in all than when it is empty. By a fit across our cases, that alone lowers RPBE+D3(0)'s value by about 0.3 eV, as the sheet isn't at its own lattice constant, so the spread here isn't that of the fully relaxed methods."}, "the_gas's_vibrations_per_cm": {"about": "Harmonic, with the sheet held still, and negative where imaginary. Those under about 100 are within the noise.", "free": [1038, 1662, 1664, 3454, 3580, 3582], "at_the_top": [-27, 102, 206, 231, 272, 1131, 1652, 1656, 3449, 3549, 3573], "along_the_path": -127}, "what_zero_point_energy_would_add_to_the_top_eV": 0.055, "well_before_the_top": {"height_A": 1.58, "from_the_axis_A": 0.15, "tilt_degrees": 50, "own_bonds_A": ["N–H 1.016", "N–H 1.017", "N–H 1.017"], "closest_contacts_A": ["N to H 2.32", "N to H 2.49", "H to H 2.15"], "bader_charge_e": 0.01, "largest_move_of_a_sheet_atom_A": 0.71, "cell_moment_muB": 0, "gap_between_the_cells_levels_at_Γ_eV": {"r²SCAN+rVV10": 4.76, "HSE06+D3(BJ)": 5.5}}, "top_of_the_path": {"height_A": -0.02, "from_the_axis_A": 0.28, "tilt_degrees": 34, "own_bonds_A": ["N–H 1.016", "N–H 1.015", "N–H 1.018"], "closest_contacts_A": ["N to H 2.21", "N to H 2.22", "H to H 2.02", "H to H 2.11", "H to H 2.13", "H to H 2.14"], "bader_charge_e": 0.01, "widening_A": {"H": 0.05}, "largest_move_of_a_sheet_atom_A": 1.06, "cell_moment_muB": 0, "gap_between_the_cells_levels_at_Γ_eV": {"r²SCAN+rVV10": 4.74, "HSE06+D3(BJ)": 5.48}, "energy_of_deforming_the_sheet_alone_eV": 0.14}, "path": {"about": "In r²SCAN+rVV10 on the quicker settings, with the smearing's entropy. Here energies count from the first image, in which the gas is already near the sheet, at about -0.09 eV from the free gas. The images include the saddles that were climbed. The others are only roughly relaxed, on springs, and can lie a few per cent over those. Of two humps that mirror each other only one was climbed.", "images_height_A": [3.73, 3.19, 2.65, 2.15, 1.78, 1.52, 1.38, 1.02, 0.55, -0.02, -0.3, -0.7, -1.09, -1.51, -1.8, -2.16, -2.68, -3.22, -3.75], "images_eV": [0.0, -0.06, -0.14, -0.19, -0.23, -0.24, -0.2, -0.13, -0.05, 0.01, -0.03, -0.13, -0.22, -0.25, -0.23, -0.19, -0.12, -0.04, 0.02], "images_tilt_degrees": [15, 14, 15, 17, 34, 38, 17, 7, 16, 34, 51, 71, 99, 119, 132, 141, 146, 146, 146], "saddles": [{"height_A": -0.02, "eV": 0.01}]}, "structures": {"about": "Cartesian positions in Å, from r²SCAN+rVV10, of the guest and then of 30 of the sheet's atoms about its way.", "cell": [[14.99, 8.654, 0.0], [-14.99, 8.654, 0.0], [0.0, 0.0, 14.0]], "empty": ["B 3.13 -1.81 -0.07", "N 4.38 -2.53 -0.04", "N 3.16 -0.39 -0.11", "B 4.37 0.36 -0.10", "N -3.14 1.81 0.05", "B -1.90 2.53 0.03", "N -1.88 3.96 0.00", "B -0.63 4.69 -0.02", "N 0.62 4.03 -0.05", "B 3.15 2.55 -0.13", "N 4.37 1.81 -0.11", "N 3.13 3.97 -0.09", "B -3.13 -3.97 0.08", "N -1.87 -4.70 0.07", "B -0.63 -4.00 0.05", "N 0.62 -4.69 0.02", "B 1.87 -3.96 -0.01", "N 1.91 -2.54 -0.06", "B -4.38 -1.80 0.08", "N -3.18 -2.55 0.11", "N -4.37 -0.35 0.08", "B -3.14 0.38 0.07", "H -0.63 -2.80 0.07", "H -2.31 -2.05 0.13", "H -2.08 -0.18 0.08", "H -0.88 1.89 0.03", "H 0.62 3.02 -0.07", "H 2.11 1.95 -0.18", "H 2.29 0.12 -0.13", "H 1.04 -2.04 -0.07"], "well_before_the_top": ["N 0.17 0.07 1.56", "H 0.27 1.05 1.80", "H -0.77 -0.04 1.18", "H 0.20 -0.45 2.44", "B 3.15 -1.81 0.41", "N 4.39 -2.54 0.27", "N 3.17 -0.39 0.46", "B 4.37 0.36 0.30", "N -3.14 1.82 -0.37", "B -1.90 2.54 -0.39", "N -1.88 3.96 -0.29", "B -0.62 4.69 -0.21", "N 0.63 4.02 -0.18", "B 3.15 2.54 0.14", "N 4.37 1.81 0.21", "N 3.13 3.97 0.03", "B -3.13 -3.97 -0.05", "N -1.87 -4.69 0.05", "B -0.63 -4.00 0.17", "N 0.62 -4.69 0.22", "B 1.87 -3.96 0.30", "N 1.93 -2.55 0.46", "B -4.38 -1.80 -0.19", "N -3.17 -2.55 -0.16", "N -4.37 -0.35 -0.27", "B -3.15 0.38 -0.39", "H -0.63 -2.80 0.23", "H -2.30 -2.06 -0.21", "H -2.10 -0.18 -0.49", "H -0.89 1.90 -0.49", "H 0.63 3.02 -0.24", "H 2.11 1.94 0.18", "H 2.28 0.07 0.58", "H 1.08 -2.01 0.54"], "top_of_the_path": ["N 0.26 -0.18 -0.07", "H 0.57 0.66 0.40", "H -0.73 -0.03 -0.24", "H 0.30 -0.91 0.65", "B 3.17 -1.83 -0.69", "N 4.41 -2.55 -0.47", "N 3.21 -0.41 -0.76", "B 4.38 0.35 -0.51", "N -3.18 1.84 0.71", "B -1.94 2.57 0.78", "N -1.89 3.97 0.49", "B -0.63 4.69 0.34", "N 0.62 4.02 0.26", "B 3.15 2.54 -0.26", "N 4.37 1.81 -0.36", "N 3.12 3.96 -0.07", "B -3.12 -3.96 0.11", "N -1.86 -4.68 -0.05", "B -0.62 -3.99 -0.25", "N 0.62 -4.69 -0.36", "B 1.89 -3.98 -0.52", "N 1.96 -2.58 -0.79", "B -4.38 -1.80 0.38", "N -3.17 -2.55 0.32", "N -4.39 -0.35 0.53", "B -3.21 0.40 0.81", "H -0.63 -2.80 -0.32", "H -2.30 -2.05 0.38", "H -2.20 -0.17 1.13", "H -0.95 1.98 1.08", "H 0.62 3.01 0.31", "H 2.11 1.95 -0.34", "H 2.31 0.05 -0.86", "H 1.12 -2.04 -0.93"]}, "notes_on_the_results": {"doubts": ["Another proposed path gave no reliable top, and could be lower."]}, "run_times": ["r²SCAN+rVV10 relaxations of the perfect sheet's unit in VASP, at eight lattice constants (2 atoms): 412 s on 8 vCPUs (AMD EPYC).", "starting structures, relaxed by the learned potential PET-MAD-S 1.6, 2 runs (94 atoms): 77 to 302 s each on 4 vCPUs (AMD EPYC, Intel Xeon).", "r²SCAN+rVV10 relaxation in VASP, with any trials of other spin states, 10 runs (94 to 98 atoms): 748 to 3,980 s each on 16 vCPUs (AMD EPYC, Intel Xeon).", "r²SCAN+rVV10 relaxation in VASP, with any trials of other spin states (4 atoms): 164 s on 8 vCPUs (AMD EPYC).", "a search for resting places and paths, by the learned potential PET-MAD-S 1.6 (98 atoms): 742 s on 8 vCPUs (AMD EPYC).", "r²SCAN+rVV10 relaxation of one image across its path, in VASP, 58 runs (98 atoms): 245 to 644 s each on 16 vCPUs (AMD EPYC, Intel Xeon).", "r²SCAN+rVV10 search for a saddle in VASP, with the guest's vibrations and any trials of other spin states there, 2 runs (98 atoms): 4,788 to 8,115 s each on 16 vCPUs (AMD EPYC, Intel Xeon).", "r²SCAN+rVV10 search for a saddle in VASP, which didn't settle (98 atoms): 4,508 s on 16 vCPUs (AMD EPYC).", "single points in VASP, with any trials of other spin states, by r²SCAN+rVV10, rev-vdW-DF2, RPBE+D3(0), 3 runs (94 to 98 atoms): 668 to 954 s each on 16 vCPUs (AMD EPYC).", "single points in VASP, with any trials of other spin states, by r²SCAN+rVV10, HSE06+D3(BJ), 3 runs (94 to 98 atoms): 540 to 549 s each on 32 vCPUs (AMD EPYC, Intel Xeon).", "single points in VASP, with any trials of other spin states, by r²SCAN+rVV10 (94 atoms): 333 s on 16 vCPUs (AMD EPYC).", "the guest's vibrations by finite differences, in r²SCAN+rVV10, in VASP (4 atoms): 1,007 s on 8 vCPUs (AMD EPYC).", "single points in VASP, with any trials of other spin states, by r²SCAN+rVV10, rev-vdW-DF2, RPBE+D3(0) (4 atoms): 209 s on 8 vCPUs (AMD EPYC).", "single points in VASP, with any trials of other spin states, by r²SCAN+rVV10, HSE06+D3(BJ) (4 atoms): 145 s on 8 vCPUs (AMD EPYC).", "single points in VASP, with any trials of other spin states, by r²SCAN+rVV10 (4 atoms): 69 s on 8 vCPUs (AMD EPYC)."]}